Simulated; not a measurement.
{"formula": "Dy3NiSi2", "space_group": "Pnma", "property": "orbital make-up of the electronic states", "method": {"name": "r²SCAN, with Löwdin's projections of the states", "program": "our DFT code", "known_error": "In our tests on 61 crystals, our DFT code and VASP agreed within 0.05 eV on a centre and 1 point on a share nine times in ten, but another choice of orbitals often changes a share by 10 to 60% of itself, and typically moves a centre by 0.1 eV, or by 0.3 for an early metal's d and 0.7 for a metal's p."}, "notes": ["Our DFT code projects the states on free atoms' orbitals, made orthogonal by Löwdin's method, and our own script averages over energy, so counts and shares are approximate.", "A shell's centre is the mean energy of the middle 80% of its filled states, over all its element's atoms, and its marks are the means around their 10% and 90% points. Its count includes its share of the bonds, so a formally empty shell has one too.", "Energies are from the Fermi level, and states are counted down to −12 eV, or −17 for Dy 5d and Si 3p. A shell may have gaps between its marks, so its centre is a mean and needn't be a level. Weight in a distant band can pull a mark far out, and the centre too.", "Densities of states are of both spins, and are converged to about 5%, except beside narrow peaks and in dips. Those at the Fermi level are averaged over about 0.1 eV, so beside a steep edge they take in its tail.", "The rest of the states lies in shells that aren't named, such as most elements' outer s, or in no orbital, as between the atoms. Most metals' empty p shells aren't projected on, so their neighbours' counts and shares take in part of that weight.", "The d shell of Dy is wide enough to take in part of the neighbours' states, so its weight in the filled states and at the Fermi level can be too high.", "The remaining notes are on the crystal's structure and ground state.", "Dy is calculated as trivalent, with its 4f electrons held in the core, so their moment and levels are left out. Its PAW file is pslibrary's, regenerated with an added f projector that was set by agreement with VASP."], "caution": "The crystal's structure or ground state is in some doubt; see the notes after the results.", "values": {"filled_shells": {"Dy 5d": {"electrons_per_atom": 2.1, "centre_eV": -2.18, "lower_mark_eV": -6.3, "upper_mark_eV": -0.5}, "Ni 3d": {"electrons_per_atom": 8.8, "centre_eV": -2.14, "lower_mark_eV": -3.1, "upper_mark_eV": -1.0}, "Si 3p": {"electrons_per_atom": 3.2, "centre_eV": -2.29, "lower_mark_eV": -4.1, "upper_mark_eV": -0.7}}, "states_at_the_fermi_level_per_eV_per_atom": 0.41, "mean_states_per_eV_per_atom_in_ranges_from_the_fermi_level": {"−1.5 to 0 eV": 0.78, "−0.3 to 0 eV": 0.34, "0 to 0.3 eV": 0.62, "0 to 1.5 eV": 0.63}, "shares_at_the_fermi_level_percent": {"Dy 5d": 63, "Si 3p": 15, "Ni 3d": 11, "the rest": 11}, "states_at_the_fermi_level_per_eV_per_atom_of_its_element": {"Dy 5d": 0.51, "Ni 3d": 0.28, "Si 3p": 0.18}}, "structure": {"cell": {"a": 11.257, "b": 4.102, "c": 11.228}, "sites": [["Dy", "4c", 0.0595, 0.25, 0.1249], ["Dy", "4c", 0.2154, 0.25, 0.8032], ["Dy", "4c", 0.3822, 0.25, 0.0576], ["Ni", "4c", 0.1284, 0.25, 0.3651], ["Si", "4c", 0.3025, 0.25, 0.4934], ["Si", "4c", 0.4749, 0.25, 0.8136]], "relaxed_in": "r²SCAN", "starting_structure": "a calculated one from the Materials Project"}, "ground_state": {"method": "r²SCAN", "program": "our DFT code", "energy_above_hull_meV_per_atom": 0, "magnetic_order_without_4f_moments": "ferromagnetic", "kind_of_order_is_decided_in_this_method": false}, "notes_on_the_results": {"notes": ["Within 1.5 eV of the Fermi level the density of states, per eV and atom and averaged over about 0.1 eV, is highest (1.09) at −1.30 eV. Within 1.5 eV of the Fermi level it is lowest (0.33) at −0.10 eV.", "The remaining notes are on the crystal's structure and ground state.", "The magnetic order is undecided, since a rougher run with opposed spins, which are slight within the atomic spheres, ended near or below parallel spins and wasn't followed up. DFT often gives a metal weak moments, outside its 4f shells, that the real one lacks, so this one's may not be real. In the real crystal, ordered 4f spins can induce such weak moments, and set their order."]}, "run_times": {"this_property": ["Our DFT code, r²SCAN single point with density of states (24 atoms, 144 k-points, 576-point k-mesh for the density of states, spin-polarised): 4.5 min on 16 vCPUs (AMD EPYC)."]}}